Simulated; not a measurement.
{"material": "amorphous SiO₂/largely crystalline HfO₂ with an oxide layer of 75% P and 25% In", "family": "dipole layers between amorphous silica and largely crystalline hafnia", "design": {"dopant": "P", "codopant": "In", "share": 25}, "added_cations_1e14_per_cm2": {"In": 1.81, "P": 5.44}, "method": "Learned potentials made this structure. NEP89 quenched the two films, and PET-MAD relaxed them, and then, with every mass set to 25 u, melted the middle of the stack at 5000 K, held it at 3200 K for 4.5 ps, cooled it to 1400 K in 9 ps and then to 100 K, and relaxed it. r²SCAN at 500 eV (PAW, Γ point, dipole correction) then relaxed it for up to 12 steps, towards 0.12 eV/Å. Atoms tagged 0 stayed where the potentials put them, and those tagged 2 moved as one body. The undoped stacks' and crystalline oxides' values were calculated beforehand in the DFT code, with the same PAW files. A threshold shift is the vacuum step of a blank, which is the same stack with a layer of HfO₂, less this stack's. In trials with P alone, no chain of bonds joined the silica to the hafnia in 3 of 16 cells. The shift of such a cell is that of two separate faces with the oxide between them, and not of a bonded gate stack.", "check_against_measurements": "This method missed its check: for six elements, differences between mean shifts were 0.32 V off, where 0.25 was allowed and predicting no change gives 0.44. That supports a large change's direction, and not its size. The other quantities are unchecked. No measured shift was compared for In. No measured shift was compared for P.", "limits": "There is no silicon channel, gate metal or fixed charge, and the layer was put at the interface by hand. The potentials have no explicit long-range electrostatics. PET-MAD's energies favour large dipoles more than r²SCAN's do, so it probably exaggerates differences between layers. The slab's free faces can set its gap. The melt's height is fixed by an assumed volume for each oxide, which the added thickness mostly repeats.", "note": "This is one small glass. Its step scatters from glass to glass by 0.6 to 1.2 V, depending on the layer, so only the mean of many is a prediction. A state's shares are as the DFT code divides it among the atoms, and another division would give other shares.", "zero_of_the_shifts": "The blank only adds HfO₂ to HfO₂, which should shift nothing, yet its vacuum step lies 0.26 ± 0.05 V from that of the stack with no layer, for an unknown cause. So the zero of these shifts is unsure by about that much, and those from the blank were mostly more negative than the measured ones.", "threshold_shift_of_all_cells_V": {"mean": -0.354, "standard_error": 0.098, "cells": 124, "mean_from_the_stack_with_no_layer": -0.081}, "left_out_of_the_mean_because": "the gap was under 0.2 eV", "r2SCAN": {"vacuum_step_hafnia_less_silica_eV": -1.285, "slab_gap_eV": 0.008, "highest_filled_state_shares": {"O": 0.95, "Si": 0.01, "Hf": 0.04, "P": 0.0, "In": 0.0}, "lowest_empty_state_shares": {"O": 0.95, "Si": 0.01, "Hf": 0.02, "P": 0.01, "In": 0.0}, "threshold_shift_V": 0.055, "largest_force_left_eV_per_angstrom": 0.101, "dopants": {"In": {"effective_coordination_number": 2.48, "oxygen_bond_angstrom": 2.149, "share_of_its_oxygens_on_Si": 0.2, "share_of_its_oxygens_on_Hf": 0.0}, "P": {"effective_coordination_number": 3.93, "oxygen_bond_angstrom": 1.538, "share_of_its_oxygens_on_Si": 0.0, "share_of_its_oxygens_on_Hf": 0.74}}, "Si_O_Si_bridges": 48, "oxygens_on_one_Si": 1, "O_O_bonds": 0}, "structure_from_the_learned_potentials": {"cell_angstrom": [10.5, 10.5, 30.0], "elements": "O Si O O Si Si O O O O O Si O Si O Si O O Si O O O O Si Si O Si O Si O Si O O O Si Si O O Si O O O Si O Si O Si Si Si O O O Si Si O O O Si O O O O O O O Si O O O O O O O O O Hf Hf O O O O O O O O Hf O O O O O O O Hf O O O O O O Hf Hf O O O O Hf O Hf Hf O O O Hf Hf O O O O Hf O O O Hf O Hf O O O Hf Hf Hf O Hf O Hf O Hf Hf Hf Hf O O Hf O P O O O O O P O P O In O O P In O O O O O O P O O P", "tags": "10000011001001100010110110111100101010111001000100110000111000100000101021221112222212211222121221111221111112211112122111212222222222111122111111111111111111111111111111", "positions_angstrom": [[8.406, 9.429, 9.616], [5.124, 1.172, 6.221], [5.323, 3.706, 8.559], [8.865, 1.651, 5.924], [7.66, 2.62, 6.442], [10.136, 1.412, 6.894], [7.882, 1.256, 12.343], [3.865, 0.504, 10.31], [8.237, 4.099, 6.19], [4.528, 6.225, 8.565], [0.217, 8.398, 12.185], [8.641, 9.618, 8.05], [7.549, 8.554, 5.199], [3.645, 1.023, 11.826], [3.318, 2.615, 11.815], [0.167, 6.698, 8.585], [8.772, 8.165, 7.348], [3.753, 8.69, 9.026], [2.825, 9.991, 9.501], [9.89, 0.076, 7.772], [9.936, 4.22, 10.161], [5.182, 1.083, 12.596], [0.75, 8.021, 7.788], [9.756, 7.32, 11.563], [1.138, 9.791, 12.422], [2.434, 0.303, 8.084], [7.32, 8.654, 10.542], [8.171, 7.744, 11.553], [2.358, 3.529, 10.887], [3.311, 4.425, 9.958], [5.025, 7.752, 8.609], [9.002, 6.321, 5.38], [6.264, 1.817, 10.289], [10.246, 2.674, 7.922], [9.44, 1.596, 11.937], [6.013, 2.256, 8.755], [10.49, 0.49, 12.366], [3.163, 4.462, 7.161], [10.363, 2.781, 9.529], [1.436, 4.465, 11.82], [6.476, 9.798, 11.301], [3.552, 1.296, 5.84], [1.809, 5.321, 6.859], [2.671, 0.089, 12.643], [9.44, 5.14, 6.408], [1.423, 5.681, 8.412], [2.34, 0.419, 6.474], [10.306, 4.436, 11.762], [8.935, 7.883, 5.74], [7.305, 10.165, 7.326], [1.657, 9.671, 10.568], [9.716, 3.112, 12.499], [4.047, 4.688, 8.553], [1.264, 8.144, 6.239], [5.156, 1.198, 7.858], [0.493, 4.634, 6.139], [6.25, 7.819, 9.672], [6.519, 0.873, 11.586], [9.459, 1.68, 10.293], [9.471, 5.82, 7.886], [0.996, 1.225, 6.069], [10.416, 8.448, 5.336], [9.746, 5.848, 12.285], [2.024, 6.709, 5.993], [6.22, 2.295, 5.73], [6.49, 9.203, 6.278], [7.465, 2.416, 8.047], [5.609, 8.139, 7.133], [10.235, 7.085, 10.038], [2.268, 9.375, 5.952], [1.43, 2.571, 9.956], [5.518, 10.246, 5.543], [4.363, 5.092, 24.751], [3.243, 4.925, 19.971], [6.847, 10.341, 22.984], [8.322, 3.341, 24.37], [9.628, 6.793, 20.607], [5.367, 8.546, 21.112], [5.776, 6.516, 19.045], [1.597, 3.338, 22.985], [4.365, 8.59, 24.748], [6.844, 3.342, 22.988], [9.569, 3.35, 22.783], [4.365, 1.591, 24.748], [2.42, 9.815, 20.013], [5.732, 5.092, 23.278], [4.322, 10.343, 22.791], [6.291, 3.446, 19.399], [1.594, 2.928, 16.667], [1.597, 6.838, 22.987], [1.923, 1.586, 24.798], [9.617, 1.593, 24.737], [7.871, 10.308, 20.132], [0.484, 5.088, 23.27], [7.176, 3.978, 16.91], [7.177, 8.592, 24.799], [1.922, 5.086, 24.8], [10.496, 0.204, 18.63], [0.71, 3.346, 18.953], [5.77, 1.613, 21.148], [1.374, 8.946, 15.938], [0.487, 8.587, 23.267], [4.318, 6.843, 22.792], [5.44, 5.104, 21.258], [8.848, 2.229, 19.202], [8.916, 2.254, 16.344], [6.9, 1.462, 19.385], [1.721, 8.49, 17.999], [6.495, 8.602, 19.201], [0.487, 1.587, 23.267], [7.178, 1.59, 24.798], [2.265, 7.318, 20.263], [3.861, 2.832, 18.6], [9.822, 10.358, 20.454], [4.507, 3.342, 20.536], [1.923, 8.589, 24.798], [3.243, 1.786, 20.911], [6.846, 6.841, 22.988], [1.6, 10.338, 22.982], [2.54, 4.095, 18.253], [10.014, 8.091, 16.374], [7.846, 7.451, 20.259], [9.616, 5.093, 24.744], [9.95, 3.43, 20.558], [9.617, 8.589, 24.739], [8.323, 6.839, 24.371], [4.317, 3.346, 22.793], [9.57, 6.842, 22.783], [7.175, 5.091, 24.801], [3.068, 3.337, 24.377], [8.323, 10.339, 24.368], [5.734, 1.59, 23.276], [9.573, 10.342, 22.783], [3.069, 10.337, 24.374], [5.475, 10.489, 19.166], [7.177, 5.161, 18.659], [0.113, 1.577, 21.188], [4.306, 6.675, 20.555], [3.069, 6.837, 24.377], [5.735, 8.591, 23.276], [4.154, 0.11, 20.704], [8.623, 4.897, 19.987], [10.497, 8.606, 21.129], [10.423, 1.871, 17.692], [5.823, 8.661, 17.166], [3.324, 6.198, 15.626], [4.037, 8.204, 18.992], [1.215, 9.407, 14.078], [6.702, 2.368, 15.026], [2.11, 7.067, 15.427], [8.265, 8.77, 18.018], [7.398, 2.553, 16.414], [3.526, 1.708, 15.628], [2.53, 8.46, 19.255], [3.48, 9.302, 16.21], [5.231, 0.934, 14.896], [6.733, 1.485, 17.31], [1.468, 2.233, 14.213], [1.985, 1.868, 15.532], [5.21, 4.613, 13.254], [3.292, 5.526, 17.005], [3.561, 5.185, 14.536], [8.252, 6.381, 17.3], [10.116, 7.135, 18.687], [4.635, 7.155, 15.572], [0.341, 5.128, 21.187], [9.158, 7.613, 17.561], [5.525, 9.434, 14.839], [1.233, 0.649, 16.261], [4.852, 8.682, 16.033]]}, "structure_after_r2SCAN": {"cell_angstrom": [10.5, 10.5, 30.0], "elements": "O Si O O Si Si O O O O O Si O Si O Si O O Si O O O O Si Si O Si O Si O Si O O O Si Si O O Si O O O Si O Si O Si Si Si O O O Si Si O O O Si O O O O O O O Si O O O O O O O O O Hf Hf O O O O O O O O Hf O O O O O O O Hf O O O O O O Hf Hf O O O O Hf O Hf Hf O O O Hf Hf O O O O Hf O O O Hf O Hf O O O Hf Hf Hf O Hf O Hf O Hf Hf Hf Hf O O Hf O P O O O O O P O P O In O O P In O O O O O O P O O P", "tags": "10000011001001100010110110111100101010111001000100110000111000100000101021221112222212211222121221111221111112211112122111212222222222111122111111111111111111111111111111", "positions_angstrom": [[8.404, 9.426, 9.621], [5.124, 1.172, 6.221], [5.323, 3.706, 8.559], [8.865, 1.651, 5.924], [7.66, 2.62, 6.442], [10.136, 1.412, 6.894], [7.91, 1.205, 12.316], [3.871, 0.537, 10.281], [8.237, 4.099, 6.19], [4.528, 6.225, 8.565], [0.143, 8.462, 12.101], [8.641, 9.618, 8.05], [7.549, 8.554, 5.199], [3.691, 1.111, 11.782], [3.391, 2.693, 11.765], [0.167, 6.698, 8.585], [8.772, 8.165, 7.348], [3.753, 8.69, 9.026], [2.87, 10.008, 9.465], [9.89, 0.076, 7.772], [9.928, 4.229, 10.161], [5.207, 1.115, 12.548], [0.75, 8.021, 7.788], [9.71, 7.303, 11.547], [1.178, 9.827, 12.202], [2.434, 0.303, 8.084], [7.306, 8.655, 10.53], [8.13, 7.714, 11.543], [2.36, 3.568, 10.879], [3.29, 4.476, 9.949], [5.025, 7.752, 8.609], [9.002, 6.321, 5.38], [6.283, 1.815, 10.281], [10.246, 2.674, 7.922], [9.447, 1.604, 11.905], [6.013, 2.256, 8.755], [10.536, 0.524, 12.323], [3.163, 4.462, 7.161], [10.37, 2.795, 9.521], [1.424, 4.48, 11.82], [6.455, 9.789, 11.291], [3.552, 1.296, 5.84], [1.809, 5.321, 6.859], [2.653, 0.196, 12.549], [9.44, 5.14, 6.408], [1.423, 5.681, 8.412], [2.34, 0.419, 6.474], [10.299, 4.439, 11.755], [8.935, 7.883, 5.74], [7.305, 10.165, 7.326], [1.684, 9.662, 10.536], [9.7, 3.116, 12.491], [4.047, 4.688, 8.553], [1.264, 8.144, 6.239], [5.156, 1.198, 7.858], [0.493, 4.634, 6.139], [6.242, 7.812, 9.672], [6.539, 0.863, 11.56], [9.463, 1.689, 10.271], [9.471, 5.82, 7.886], [0.996, 1.225, 6.069], [10.416, 8.448, 5.336], [9.754, 5.855, 12.302], [2.024, 6.709, 5.993], [6.22, 2.295, 5.73], [6.49, 9.203, 6.278], [7.465, 2.416, 8.047], [5.609, 8.139, 7.133], [10.22, 7.076, 10.039], [2.268, 9.375, 5.952], [1.433, 2.587, 9.969], [5.518, 10.246, 5.543], [4.462, 5.36, 24.459], [3.414, 5.163, 19.528], [6.946, 10.609, 22.692], [8.421, 3.609, 24.078], [9.776, 7.084, 20.352], [5.404, 8.851, 20.764], [6.138, 6.825, 18.88], [1.697, 3.606, 22.693], [4.464, 8.858, 24.456], [6.944, 3.61, 22.696], [9.669, 3.618, 22.491], [4.465, 1.859, 24.456], [2.7, 10.028, 19.59], [5.832, 5.36, 22.986], [4.422, 10.611, 22.499], [6.26, 3.713, 19.015], [1.674, 2.932, 16.436], [1.697, 7.106, 22.695], [2.022, 1.854, 24.506], [9.716, 1.861, 24.445], [7.964, 10.669, 19.743], [0.583, 5.356, 22.978], [7.295, 4.148, 16.521], [7.276, 8.86, 24.507], [2.021, 5.354, 24.508], [10.577, 0.488, 18.412], [0.769, 3.614, 18.654], [5.852, 1.885, 20.804], [1.563, 8.949, 15.742], [0.586, 8.855, 22.976], [4.418, 7.111, 22.5], [5.527, 5.344, 20.966], [8.852, 2.618, 18.784], [8.994, 2.364, 15.983], [6.92, 1.75, 18.987], [1.747, 8.628, 17.786], [6.726, 8.902, 18.937], [0.587, 1.855, 22.975], [7.277, 1.858, 24.506], [2.428, 7.599, 20.096], [3.835, 2.789, 18.494], [9.885, 10.599, 20.233], [4.586, 3.609, 20.311], [2.022, 8.857, 24.506], [3.291, 2.039, 20.742], [6.946, 7.109, 22.696], [1.699, 10.606, 22.69], [2.647, 4.164, 17.957], [10.183, 8.17, 16.068], [8.098, 8.036, 20.189], [9.715, 5.361, 24.452], [9.984, 3.732, 20.263], [9.717, 8.857, 24.447], [8.422, 7.107, 24.08], [4.417, 3.614, 22.501], [9.669, 7.11, 22.491], [7.275, 5.359, 24.509], [3.167, 3.605, 24.085], [8.423, 10.607, 24.076], [5.834, 1.858, 22.984], [9.672, 10.61, 22.491], [3.169, 10.605, 24.082], [5.576, 10.708, 18.839], [7.289, 5.332, 18.283], [0.125, 1.866, 20.869], [4.464, 6.929, 20.262], [3.169, 7.105, 24.085], [5.835, 8.859, 22.984], [4.321, 0.336, 20.415], [8.65, 5.243, 19.707], [10.707, 8.876, 20.82], [10.428, 2.106, 17.442], [5.996, 8.863, 16.932], [3.589, 6.227, 15.312], [4.103, 8.176, 18.548], [1.387, 9.277, 13.797], [6.806, 2.556, 14.626], [2.336, 7.078, 15.282], [8.448, 8.919, 17.703], [7.497, 2.738, 16.001], [3.648, 1.773, 15.457], [2.681, 8.614, 18.96], [3.631, 9.357, 15.978], [5.41, 1.029, 14.809], [6.75, 1.679, 16.888], [1.624, 2.32, 13.996], [2.119, 1.881, 15.315], [5.571, 4.772, 12.834], [3.573, 5.355, 16.583], [3.864, 5.407, 14.087], [8.379, 6.531, 16.952], [10.211, 7.243, 18.4], [4.864, 7.223, 15.435], [0.429, 5.373, 20.882], [9.3, 7.733, 17.25], [5.65, 9.513, 14.589], [1.364, 0.624, 15.907], [5.025, 8.772, 15.805]]}, "run_times": ["melt and quench of 2 cells with the learned potential PET-MAD, 64 runs (170 atoms): 2,141 to 4,055 s each on 4 vCPUs (AMD EPYC, Intel Xeon).", "r²SCAN relaxation, 128 runs (170 atoms): 120 to 1,456 s each on 16 vCPUs (AMD EPYC, Intel Xeon).", "HSE06 single point, 4 runs (170 atoms): 403 to 1,291 s each on 16 vCPUs (AMD EPYC, Intel Xeon)."]}